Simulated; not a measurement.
{"formula": "V4Ga3Al2", "space_group": "C2/m", "property": "electric field gradients and quadrupole couplings", "method": {"name": "r²SCAN", "program": "dft", "known_error": "In our tests on 74 crystals, none a known magnet or with a U, 83 quadrupole couplings lay typically 10% from the measured ones, but small ones can be far off, and in four salts with nearly degenerate d orbitals Fe's Mössbauer splittings were mostly 1.6 to 3 times too large."}, "notes": ["The gradients are for atoms at rest. Vzz is the tensor's principal value of largest size. A coupling is the size of eQVzz/h, for the isotope's tabulated quadrupole moment Q (Stone, IAEA, INDC(NDS)-0833, 2021). A site's number counts its element's sites in the structure's order.", "The gradients are those of the magnetic state, whose order, uneven filling of the orbitals or slight distortion can give a site a gradient or an asymmetry that the structure's symmetry forbids. Where it makes a site's atoms differ, the largest is given. An NQR line leaves out the hyperfine field of that order, which would split it.", "The remaining notes are on the crystal's structure and ground state.", "r²SCAN's large moments on V made several metals' volumes over 5% too large in our tests."], "caution": "The crystal's structure or ground state is in some doubt; see the notes after the results.", "values": {"sites": {"V1": {"Vzz_1e21_V_per_m2": -2.6, "asymmetry": 0.02, "isotope": "51V", "quadrupole_coupling_size_MHz": 3.27, "highest_NQR_line_MHz": 0.701}, "V2": {"Vzz_1e21_V_per_m2": 4.31, "asymmetry": 0.71, "isotope": "51V", "quadrupole_coupling_size_MHz": 5.42, "highest_NQR_line_MHz": 1.1}, "Ga1": {"Vzz_1e21_V_per_m2": -6.59, "asymmetry": 0.47, "isotope": "69Ga", "quadrupole_coupling_size_MHz": 27.2, "highest_NQR_line_MHz": 14.1}, "Ga2": {"Vzz_1e21_V_per_m2": -2.43, "asymmetry": 0.48, "isotope": "69Ga", "quadrupole_coupling_size_MHz": 10.0, "highest_NQR_line_MHz": 5.21}, "Al": {"Vzz_1e21_V_per_m2": -3.29, "asymmetry": 0.37, "Vzz_axis": "at 41° to its shortest bond (to V)", "isotope": "27Al", "quadrupole_coupling_size_MHz": 11.7, "highest_NQR_line_MHz": 3.41}}}, "structure": {"cell": {"a": 9.19, "b": 3.433, "c": 8.661, "beta": 107.4}, "sites": [["V", "4i", 0.0006, 0, 0.6777], ["V", "4i", 0.3335, 0, 0.1154], ["Ga", "2a", 0, 0, 0], ["Ga", "4i", 0.341, 0, 0.4468], ["Al", "4i", 0.3325, 0, 0.7786]], "relaxed_in": "r²SCAN", "starting_structure": "a calculated one from the Alexandria database"}, "ground_state": {"method": "r²SCAN", "program": "dft", "energy_above_hull_meV_per_atom": 77, "magnetic_order": "antiferromagnetic"}, "notes_on_the_results": {"notes": ["By Löwdin's projections, Al's p orbital along the axis of Vzz holds 0.94 electrons, and the two across it 0.69 each on average. These counts move charge from anions to cations, so they compare only between sites with like neighbours, and to about 0.03 electron. In our tests such counts followed large changes of a gradient, but not always those of about 10%.", "At V1, V2, Ga1 and Ga2, a coarser mesh of k-points may change the gradient by up to a quarter, or by 0.04 × 10²¹ V/m² where it is small.", "The remaining notes are on the crystal's structure and ground state.", "Only some starts reach its moments, and DFT often gives such a metal moments that the real one lacks, so this one's may not be real."]}, "run_times": {"this_property": ["r²SCAN single point with electric field gradients, 2 runs (18 atoms, spin-polarised): 95 s (400 k-points) and 3.2 min (882 k-points) on 16 vCPUs (AMD EPYC).", "r²SCAN single point (18 atoms, 480 k-points, spin-polarised): 2.3 min on 16 vCPUs (AMD EPYC).", "Together these used 1.9 vCPU-hours."]}}